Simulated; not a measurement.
{"formula": "CoN", "space_group": "F-43m", "property": "surface energy and work function", "of": {"face": "(3 3 1)", "terminations": ["half a plane of Co, with half a plane of N at 0.24 Å and Co at 0.97 Å beneath it as cut", "half a plane of N, with half a plane of Co at 0.24 Å and N at 0.97 Å beneath it as cut"]}, "method": {"name": "r²SCAN on a slab", "program": "dft", "known_error": "In our r²SCAN tests on four faces of Fe and Ni, work functions were 0.25 to 1.0 eV too low, and Fe's mean surface energy matched measurement; other magnets' are untested."}, "notes": ["The slab was started in the crystal's magnetic order, and no other was tried at the face.", "The surface stress is rough: in our test on one face of a metal, it went from 0.8 to 1.9 N/m with the mesh and the thickness.", "The moments are sizes, for each element's outermost atoms, however deep those lie. Each is within a sphere whose radius is about 0.4 of its atom's shortest bond, so a change in that bond at the face changes the value by that alone.", "The cut isn't flat, but goes round some atoms.", "The cut breaks 15.1 Co–N (1.84 Å) bonds per nm², for the two new faces together.", "The slab's two sides differ, so its energy and stress are their means, and any pair of numbers is in the order of the terminations.", "The slab is bare and stoichiometric. A learned potential (PET-OMat) chose its cut and starting positions, from which r²SCAN relaxed it, with its middle held. A reconstruction may have been missed, and no other thickness was tried.", "The remaining notes are on the crystal's structure and ground state.", "r²SCAN can give a metal moments that are too large, or that the real one lacks, and can choose the wrong order.", "r²SCAN puts the magnetic metals Cr, Fe and Co too low in energy beside many of their compounds, so this crystal's energy above the hull may be too high."], "caution": "The crystal's structure or ground state is in some doubt; see the notes after the results.", "structure": {"cell": {"a": 4.252}, "sites": [["Co", "4a", 0, 0, 0], ["N", "4c", 0.25, 0.25, 0.25]], "relaxed_in": "r²SCAN", "starting_structure": "a calculated one from the Materials Project", "slab": {"atoms": 44, "thickness_A": 10.6, "surface_cell": {"a": 2.98, "b": 13.34, "gamma": 90.0}}}, "values": {"mean_surface_energy_J_per_m2": 1.51, "work_function_eV": [4.86, 5.29], "mean_tensile_surface_stress_averaged_over_directions_N_per_m": 1.8, "outer_atoms_move_out_from_slab_middle_A": [{"Co": -0.26}, {"N": -0.11}], "moment_within_spheres_of_topmost_atoms_μB": [{"Co": 0.58}, {"Co": 0.59}], "their_moment_within_spheres_in_the_crystal_μB": [{"Co": 1.12}, {"Co": 1.12}]}, "ground_state": {"method": "r²SCAN", "program": "dft", "energy_above_hull_meV_per_atom": 119, "magnetic_order": "antiferromagnetic"}, "notes_on_the_results": {"notes": ["Another cut of this face gives 1.52 J/m², as the mean of its two sides.", "The remaining notes are on the crystal's structure and ground state.", "In its magnetic order, a distortion strains the crystal by up to 1.9%, which is averaged out in the structure that is given."]}, "run_times": {"this_property": ["The learned potential PET-OMat, screening and relaxations of candidate slabs, 3 runs (at most 96 atoms): from 43 s (1 face) to 99 s (7 faces) on 16 vCPUs, summing to 3.4 min.", "r²SCAN relaxation in a fixed cell, 5 runs (spin-polarised, cell with vacuum): from 2.3 min (20 atoms, 91 k-points, 5 steps) to 23 min (44 atoms, 39 k-points, 6 steps) on 16 vCPUs (AMD EPYC), summing to 52 min.", "r²SCAN single point, 6 runs (spin-polarised): from 77 s (8 atoms, 2,926 k-points) to 24 min (44 atoms, 95 k-points, cell with vacuum) on 16 vCPUs (AMD EPYC), summing to 56 min.", "r²SCAN single point, 3 runs (4 atoms, spin-polarised): from 80 s (5,434 k-points) to 4.3 min (6,365 k-points) on 4 vCPUs (AMD EPYC), summing to 8.0 min.", "Together these used 30 vCPU-hours.", "These runs were for 5 cuts of its faces together."]}}